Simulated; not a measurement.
{"formula": "Ti4PTe5", "space_group": "C2/m", "property": "Bader charges", "method": {"name": "r²SCAN, with Bader's analysis of the density", "program": "our DFT code", "known_error": "In our tests on over 100 crystals, our DFT code's and VASP's mean charges of an element differed by 0.01 e in the median, and by about 0.3 e at most, in perchlorates, where our DFT code's match a calculation with all the electrons."}, "notes": ["Sites are numbered by element in the order of the structure's list, and are given only where an element's atoms differ by 0.05 e or more.", "A Bader charge is not an oxidation state: in a salt it's usually smaller, and in an alloy it also counts how the atoms share the space.", "Our own script averages the atoms' charges, and gives any maximum of the density on a bond between two like atoms of a non-metal or metalloid to those atoms.", "Electrons between the atoms, as in an electride, count as an atom's unless the density has a maximum there.", "The values leave out spin–orbit coupling."], "structure": {"cell": {"a": 16.902, "b": 3.699, "c": 7.767, "beta": 102.26}, "sites": [["Ti", "4i", 0.145, 0, 0.072], ["Ti", "4i", 0.498, 0, 0.2124], ["P", "2a", 0, 0, 0], ["Te", "2c", 0, 0, 0.5], ["Te", "4i", 0.3287, 0, 0.1736], ["Te", "4i", 0.3376, 0, 0.6631]], "relaxed_in": "r²SCAN", "starting_structure": "a calculated one from the Alexandria database"}, "values": {"mean_charges_e": {"Ti": 1.46, "P": -1.87, "Te": -0.79}, "charges_of_unlike_sites_e": {"Te1": -0.82, "Te2": -0.84, "Te3": -0.74}, "mean_basin_volumes_Å3": {"Ti": 10.9, "P": 23.4, "Te": 34.1}}, "ground_state": {"method": "r²SCAN", "program": "our DFT code", "energy_above_hull_meV_per_atom": 50, "magnetic_order": "none"}, "run_times": {"this_property": ["Our DFT code, r²SCAN single point with Bader charges (10 atoms, 450 k-points): 16 s on 16 vCPUs (AMD EPYC)."]}}